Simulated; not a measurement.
{"formula": "Sr6CdSn(BO3)6", "space_group": "R-3", "property": "infrared spectrum", "method": {"name": "r²SCAN, from the harmonic vibrations at Γ and the Born charges", "program": "dft", "known_error": "In our tests of r²SCAN on 200 measured infrared and Raman lines of 41 crystals, half of the frequencies were within 1.6% and nine in ten within 7%, soft ones worst, but no intensity was compared with a measurement."}, "notes": ["By symmetry, the optical modes are 15Ag + 15Eg, seen in Raman spectra alone; and 16Au + 16Eu, seen in infrared spectra alone.", "Only a few kinds of bond are examined in naming a mode's motion, so it may also stretch others.", "The lines are at their harmonic, transverse frequencies. Stability away from Γ wasn't calculated. Intensities are areas, averaged over directions and for a mole of the formula as it's written. A relative one has the largest as 100, and is null where symmetry forbids the line. Brackets give the direction of the field that is absorbed. Only the main shares of the kinetic energy are given.", "The values leave out spin–orbit coupling.", "The remaining notes are on the crystal's structure and ground state.", "The gap in r²SCAN is typically 20 to 30% too narrow, by our tests."], "caution": "Some of these results are doubtful; see the notes after them.", "values": {"infrared_active_lines": 32, "strongest_line_cm-1": 1175, "its_intensity_km_per_mol": 6769, "total_intensity_km_per_mol": 22729, "highest_polar_longitudinal_frequency_cm-1": 1367, "lines": [{"frequency_cm-1": 84, "symmetry": "Eu (⊥ c)", "relative_intensity": 3, "raman_active": false, "kinetic_energy": "Sr 71%, Cd 15%"}, {"frequency_cm-1": 86, "symmetry": "Au (∥ c)", "relative_intensity": 1, "raman_active": false, "kinetic_energy": "Sr 82%"}, {"frequency_cm-1": 94, "symmetry": "Ag", "relative_intensity": null, "raman_active": true, "kinetic_energy": "Sr 94%"}, {"frequency_cm-1": 95, "symmetry": "Eg", "relative_intensity": null, "raman_active": true, "kinetic_energy": "Sr 94%"}, {"frequency_cm-1": 104, "symmetry": "Ag", "relative_intensity": null, "raman_active": true, "kinetic_energy": "Sr 77%, O 22%"}, {"frequency_cm-1": 107, "symmetry": "Eu (⊥ c)", "relative_intensity": 0, "raman_active": false, "kinetic_energy": "Cd 48%, Sr 37%"}, {"frequency_cm-1": 113, "symmetry": "Au (∥ c)", "relative_intensity": 1, "raman_active": false, "kinetic_energy": "Sr 40%, Cd 35%, O 20%"}, {"frequency_cm-1": 133, "symmetry": "Eg", "relative_intensity": null, "raman_active": true, "kinetic_energy": "Sr 91%"}, {"frequency_cm-1": 135, "symmetry": "Eu (⊥ c)", "relative_intensity": 5, "raman_active": false, "kinetic_energy": "Sr 50%, Sn 21%, O 17%"}, {"frequency_cm-1": 137, "symmetry": "Au (∥ c)", "relative_intensity": 1, "raman_active": false, "kinetic_energy": "Sn 32%, Sr 24%, O 22%"}, {"frequency_cm-1": 145, "symmetry": "Ag", "relative_intensity": null, "raman_active": true, "kinetic_energy": "Sr 80%, O 17%"}, {"frequency_cm-1": 147, "symmetry": "Ag", "relative_intensity": null, "raman_active": true, "kinetic_energy": "O 74%, Sr 17%", "motion": "shifts BO₃ groups"}, {"frequency_cm-1": 154, "symmetry": "Au (∥ c)", "relative_intensity": 1, "raman_active": false, "kinetic_energy": "Sr 45%, O 33%, Cd 15%"}, {"frequency_cm-1": 165, "symmetry": "Eg", "relative_intensity": null, "raman_active": true, "kinetic_energy": "Sr 64%, O 32%"}, {"frequency_cm-1": 171, "symmetry": "Eu (⊥ c)", "relative_intensity": 1, "raman_active": false, "kinetic_energy": "O 47%, Sr 27%"}, {"frequency_cm-1": 179, "symmetry": "Eg", "relative_intensity": null, "raman_active": true, "kinetic_energy": "O 60%, Sr 27%", "motion": "shifts BO₃ groups"}, {"frequency_cm-1": 189, "symmetry": "Eu (⊥ c)", "relative_intensity": 16, "raman_active": false, "kinetic_energy": "O 55%, Sr 35%"}, {"frequency_cm-1": 203, "symmetry": "Ag", "relative_intensity": null, "raman_active": true, "kinetic_energy": "O 79%, Sr 18%", "motion": "turns BO₃ groups"}, {"frequency_cm-1": 207, "symmetry": "Eg", "relative_intensity": null, "raman_active": true, "kinetic_energy": "O 85%", "motion": "turns BO₃ groups"}, {"frequency_cm-1": 208, "symmetry": "Au (∥ c)", "relative_intensity": 0, "raman_active": false, "kinetic_energy": "Sr 38%, O 35%, Sn 23%"}, {"frequency_cm-1": 215, "symmetry": "Eu (⊥ c)", "relative_intensity": 11, "raman_active": false, "kinetic_energy": "O 73%", "motion": "shifts BO₃ groups"}, {"frequency_cm-1": 225, "symmetry": "Au (∥ c)", "relative_intensity": 12, "raman_active": false, "kinetic_energy": "O 70%", "motion": "shifts BO₃ groups"}, {"frequency_cm-1": 238, "symmetry": "Eu (⊥ c)", "relative_intensity": 8, "raman_active": false, "kinetic_energy": "O 76%", "motion": "turns BO₃ groups"}, {"frequency_cm-1": 239, "symmetry": "Ag", "relative_intensity": null, "raman_active": true, "kinetic_energy": "O 84%"}, {"frequency_cm-1": 244, "symmetry": "Eg", "relative_intensity": null, "raman_active": true, "kinetic_energy": "O 90%", "motion": "turns BO₃ groups"}, {"frequency_cm-1": 252, "symmetry": "Au (∥ c)", "relative_intensity": 9, "raman_active": false, "kinetic_energy": "O 76%, Sr 16%", "motion": "turns BO₃ groups"}, {"frequency_cm-1": 258, "symmetry": "Eg", "relative_intensity": null, "raman_active": true, "kinetic_energy": "O 88%", "motion": "turns BO₃ groups"}, {"frequency_cm-1": 266, "symmetry": "Au (∥ c)", "relative_intensity": 1, "raman_active": false, "kinetic_energy": "O 86%", "motion": "turns BO₃ groups"}, {"frequency_cm-1": 270, "symmetry": "Ag", "relative_intensity": null, "raman_active": true, "kinetic_energy": "O 80%", "motion": "shifts BO₃ groups"}, {"frequency_cm-1": 276, "symmetry": "Eu (⊥ c)", "relative_intensity": 6, "raman_active": false, "kinetic_energy": "O 84%", "motion": "turns BO₃ groups"}, {"frequency_cm-1": 284, "symmetry": "Eg", "relative_intensity": null, "raman_active": true, "kinetic_energy": "O 85%", "motion": "shifts BO₃ groups"}, {"frequency_cm-1": 311, "symmetry": "Eu (⊥ c)", "relative_intensity": 0, "raman_active": false, "kinetic_energy": "O 81%"}, {"frequency_cm-1": 321, "symmetry": "Eg", "relative_intensity": null, "raman_active": true, "kinetic_energy": "O 90%"}, {"frequency_cm-1": 329, "symmetry": "Au (∥ c)", "relative_intensity": 0, "raman_active": false, "kinetic_energy": "O 85%", "motion": "turns BO₃ groups"}, {"frequency_cm-1": 363, "symmetry": "Ag", "relative_intensity": null, "raman_active": true, "kinetic_energy": "O 88%"}, {"frequency_cm-1": 368, "symmetry": "Ag", "relative_intensity": null, "raman_active": true, "kinetic_energy": "O 91%", "motion": "turns BO₃ groups"}, {"frequency_cm-1": 376, "symmetry": "Au (∥ c)", "relative_intensity": 6, "raman_active": false, "kinetic_energy": "O 84%"}, {"frequency_cm-1": 376, "symmetry": "Eu (⊥ c)", "relative_intensity": 7, "raman_active": false, "kinetic_energy": "O 71%, Sn 23%"}, {"frequency_cm-1": 579, "symmetry": "Eg", "relative_intensity": null, "raman_active": true, "kinetic_energy": "O 91%", "motion": "bends BO₃ groups"}, {"frequency_cm-1": 580, "symmetry": "Eu (⊥ c)", "relative_intensity": 2, "raman_active": false, "kinetic_energy": "O 91%", "motion": "bends BO₃ groups"}, {"frequency_cm-1": 582, "symmetry": "Ag", "relative_intensity": null, "raman_active": true, "kinetic_energy": "O 92%", "motion": "bends BO₃ groups"}, {"frequency_cm-1": 583, "symmetry": "Au (∥ c)", "relative_intensity": 0, "raman_active": false, "kinetic_energy": "O 92%", "motion": "bends BO₃ groups"}, {"frequency_cm-1": 622, "symmetry": "Eg", "relative_intensity": null, "raman_active": true, "kinetic_energy": "O 89%", "motion": "bends BO₃ groups"}, {"frequency_cm-1": 624, "symmetry": "Au (∥ c)", "relative_intensity": 0, "raman_active": false, "kinetic_energy": "O 88%", "motion": "bends BO₃ groups"}, {"frequency_cm-1": 627, "symmetry": "Ag", "relative_intensity": null, "raman_active": true, "kinetic_energy": "O 85%, B 15%", "motion": "bends BO₃ groups"}, {"frequency_cm-1": 638, "symmetry": "Eu (⊥ c)", "relative_intensity": 1, "raman_active": false, "kinetic_energy": "O 87%", "motion": "bends BO₃ groups"}, {"frequency_cm-1": 728, "symmetry": "Eu (⊥ c)", "relative_intensity": 18, "raman_active": false, "kinetic_energy": "B 79%, O 21%", "motion": "bends BO₃ groups"}, {"frequency_cm-1": 735, "symmetry": "Au (∥ c)", "relative_intensity": 2, "raman_active": false, "kinetic_energy": "B 76%, O 24%", "motion": "bends BO₃ groups"}, {"frequency_cm-1": 745, "symmetry": "Eg", "relative_intensity": null, "raman_active": true, "kinetic_energy": "B 76%, O 24%", "motion": "bends BO₃ groups"}, {"frequency_cm-1": 748, "symmetry": "Ag", "relative_intensity": null, "raman_active": true, "kinetic_energy": "B 74%, O 25%", "motion": "bends BO₃ groups"}, {"frequency_cm-1": 927, "symmetry": "Au (∥ c)", "relative_intensity": 4, "raman_active": false, "kinetic_energy": "O 98%", "motion": "stretches B–O symmetrically"}, {"frequency_cm-1": 929, "symmetry": "Eg", "relative_intensity": null, "raman_active": true, "kinetic_energy": "O 98%", "motion": "stretches B–O symmetrically"}, {"frequency_cm-1": 940, "symmetry": "Eu (⊥ c)", "relative_intensity": 0, "raman_active": false, "kinetic_energy": "O 99%", "motion": "stretches B–O symmetrically"}, {"frequency_cm-1": 947, "symmetry": "Ag", "relative_intensity": null, "raman_active": true, "kinetic_energy": "O 100%", "motion": "stretches B–O symmetrically"}, {"frequency_cm-1": 1164, "symmetry": "Eg", "relative_intensity": null, "raman_active": true, "kinetic_energy": "B 73%, O 27%", "motion": "stretches B–O antisymmetrically"}, {"frequency_cm-1": 1175, "symmetry": "Au (∥ c)", "relative_intensity": 100, "raman_active": false, "kinetic_energy": "B 75%, O 25%", "motion": "stretches B–O antisymmetrically"}, {"frequency_cm-1": 1218, "symmetry": "Eu (⊥ c)", "relative_intensity": 21, "raman_active": false, "kinetic_energy": "B 72%, O 28%", "motion": "stretches B–O antisymmetrically"}, {"frequency_cm-1": 1273, "symmetry": "Ag", "relative_intensity": null, "raman_active": true, "kinetic_energy": "B 69%, O 31%", "motion": "stretches B–O antisymmetrically"}, {"frequency_cm-1": 1309, "symmetry": "Eu (⊥ c)", "relative_intensity": 95, "raman_active": false, "kinetic_energy": "B 74%, O 26%", "motion": "stretches B–O antisymmetrically"}, {"frequency_cm-1": 1318, "symmetry": "Eg", "relative_intensity": null, "raman_active": true, "kinetic_energy": "B 73%, O 27%", "motion": "stretches B–O antisymmetrically"}, {"frequency_cm-1": 1329, "symmetry": "Ag", "relative_intensity": null, "raman_active": true, "kinetic_energy": "B 74%, O 26%", "motion": "stretches B–O antisymmetrically"}, {"frequency_cm-1": 1336, "symmetry": "Au (∥ c)", "relative_intensity": 0, "raman_active": false, "kinetic_energy": "B 73%, O 27%", "motion": "stretches B–O antisymmetrically"}]}, "structure": {"cell": {"a": 12.254, "c": 9.199}, "sites": [["Sr", "18f", 0.0324, 0.4661, 0.3078], ["Cd", "3a", 0, 0, 0], ["Sn", "3b", 0, 0, 0.5], ["B", "18f", 0.0573, 0.1916, 0.2392], ["O", "18f", 0.0105, 0.264, 0.1868], ["O", "18f", 0.0285, 0.8677, 0.1591], ["O", "18f", 0.0371, 0.1591, 0.3874]], "relaxed_in": "r²SCAN", "starting_structure": "a calculated one from the Materials Cloud three-dimensional crystals database, as copied in the data set Massive Atomic Diversity"}, "ground_state": {"method": "r²SCAN", "program": "dft", "energy_above_hull_meV_per_atom": 0, "magnetic_order": "none"}, "notes_on_the_results": {"notes": ["The second strongest line, at 1309 cm⁻¹, is 95% as strong as the strongest, so a small error could make them change places.", "The Born charges, as means over directions and each element's atoms, are 2.51 for Sr, 2.35 for Cd, 4.01 for Sn, 2.05 for B and −1.87 for O. A line's dipole needn't follow from the mean Born charges, since their principal values run from 0.68 to 2.82 for B and from −2.83 to −1.33 for O."]}, "run_times": {"this_property": ["r²SCAN DFPT Γ-point phonons, permittivity and Born charges with their ground state (32 atoms, 3×3×3 k-mesh, further k-points of its own for the field's response): 30 s on 16 vCPUs (AMD EPYC)."]}}